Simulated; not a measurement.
{"step": "Co(EtCp)2* → Co(cyclo[C(CHCH3)CHCHCHCH])(EtCp)* + H*", "abbreviations": {"EtCp": "ethylcyclopentadienyl, C7H9"}, "face": "Co(0001)", "about": "Part of a network of reactions for the thermal atomic layer deposition of Co on itself. The slab was cut from the crystal at rev-vdW-DF2's lattice (a = 2.478, c = 4.003 Å), and is 6.0 Å thick, with its lowest 50% of atoms held. It's a magnet in rev-vdW-DF2, with up to 1.7 μB on an atom, and the learned potentials that proposed its structures take no spin. In rev-vdW-DF2's tests of this slab with Cl, CO and an adatom, a finer k-mesh than the energies' moved an energy of adsorption by up to 0.02 eV (1.2%), a wider cell (where the site was the same) by 0.01 eV (0.7%), and more held layers by 0.02 eV (0.9%), where the percentages are of those energies' mean size. r²SCAN+rVV10 makes the clean slab a stronger magnet than rev-vdW-DF2 does (1.80 μB an atom against 1.67), and can stand apart on it: counted from CH₄ and H₂, it puts a C atom 0.67 eV higher, against at most 0.13 on the pure metals without spin.", "method": "Plane-wave PAW DFT in our DFT code. rev-vdW-DF2 made the structures and vibrations, from starts that learned potentials proposed, and r²SCAN+rVV10, optB88-vdW and RPBE are single points on those structures. optB88-vdW is close kin to rev-vdW-DF2, so their agreement shows little, and RPBE has no dispersion, so it binds large fragments too weakly. A star marks what is adsorbed. Each fragment is alone in its cell on a clean face, where a film that grows is crowded and rough. Energies are electronic, with no zero-point energy unless they say so. The slab is Co100, with its lowest 50 atoms held, in a cell of 1.33 nm² by 25 Å, with a dipole correction. Its k-mesh is 2×2 shifted for structures and 2×2 shifted for energies, which are extrapolated from a Gaussian smearing of 0.2 eV. Each energy had a search for lower electronic states. rev-vdW-DF2's also tested for a magnet, and the other methods have spin only where it found one. Wavenumbers are with the slab held still, so by the reduced mass the stretch of a bond to one of its atoms is too low, by up to about half where that atom is much the lighter. Reactants and products are each at their lowest found, and apart, from runs that aren't among those timed here. For a metal complex that any cycle doses, a whole silane, H2, O2, O3 and N2O, that is only among the forms in which it lands from the gas. Free molecules and solids were relaxed in rev-vdW-DF2 too, in cells and meshes of their own, and each method has one cutoff for them and the slab. Atoms count as bonded within 1.22 times the sum of their covalent radii plus 0.1 Å, and hollows of different stacking aren't told apart.", "search": "The learned potential PET-MAD began 18 scans and 40 guesses with the bonds half made, and refined the lowest, which it also tried at 24 other places. Another learned potential climbed from 32 copies of the lowest tops. DFT tried 4 of the lowest paths, and a lower one may exist. Moves between sites and conformers are taken to be faster than the step. One calculator jumped between all these structures, which is the likely cause of any warning on its trajectory's energy.", "known_errors": ["Against 15 barriers of small molecules on Ru, Rh, Ir and NiAl, derived from measurements (three are those of functionals that match molecular beams, one of them RPBE), the mean absolute error was 0.41 eV (46% of the mean size) in rev-vdW-DF2, 0.50 (55%) in r²SCAN+rVV10, 0.35 (39%) in optB88-vdW and 0.16 (18%) in RPBE. On average rev-vdW-DF2 put the 7 from the gas 0.56 eV (77%) too low, the 5 splittings on the surface 0.29 eV (31%) too low and the 3 recombinations 0.28 eV (22%) too high. In rev-vdW-DF2, 29 differences between them of over 0.2 eV (0.87 on average) were 58% off, and 86% had the right sign. So rev-vdW-DF2 missed our pass mark (0.2 eV and 25%, with differences under 50% off and 85% right in sign). RPBE met it. Trends between faces are barely tested. No measured case had a halogen, a precursor or a large ligand, or was on Mo or a silicide.", "In all 26 whole reactions that were checked against tabulated enthalpies (of metal halides, carbonyls and RuO₄), all four methods put the way from the gaseous precursor to the film too far uphill, by a mean 1.6 to 1.9 eV a molecule (47% to 57% of the mean size). Their spread doesn't show this error, and how it's shared among the steps is unknown.", "A random 162 steps were searched again on PET-MAD alone, about three times as hard and from another seed. In rev-vdW-DF2 its top was over 0.1 eV lower (about 14% of a typical barrier) in 24, and that much higher in 11. Only 10 of the lower ones were converged saddles that lead to the products, and those were at most 0.5 eV lower.", "As a test of the program alone, VASP made r²SCAN+rVV10 single points on the same structures for 1099 steps of smaller fragments without spin. Its barriers differed from our DFT code's by a mean 0.004 eV (0.6% of their mean size), and by at most 0.03."], "outcome": "The top is a saddle that was converged on DFT's forces, with a negative curvature along its mode. DFT relaxations from its two sides gave the structures before and after it. Those could stop at 0.05 eV/Å, so either may be a shelf and no true minimum.", "top_above_the_reactants_eV": {"rev-vdW-DF2": 0.67, "r²SCAN+rVV10": 0.67, "optB88-vdW": 0.79, "RPBE": 0.98, "range": "0.31 eV, 40% of their mean size (0.12 eV without RPBE)"}, "top_above_the_free_molecule_eV": {"rev-vdW-DF2": -1.16, "r²SCAN+rVV10": -1.17, "optB88-vdW": -1.04, "RPBE": 1.27, "range": "2.44 eV, 210% of their mean size (0.13 eV without RPBE)", "signs": "differ, but only by RPBE's"}, "reaction_energy_eV": {"rev-vdW-DF2": -0.95, "r²SCAN+rVV10": -0.85, "optB88-vdW": -0.67, "RPBE": 0.75, "range": "1.70 eV, 211% of their mean size (0.28 eV without RPBE)", "signs": "differ, but only by RPBE's"}, "rates": {"about": "By transition-state theory, at kT/h over the highest in free energy of the top and the two sides, with no tunnelling, diffusion or count of equivalent paths. Where two fragments meet, a constant is per site, and is to be multiplied by both coverages. The adsorbate's atoms vibrate harmonically on a rigid slab, with imaginary modes and those under 50 cm⁻¹ raised to that, which understates the entropy of what is loosely bound.", "°C": [200, 300, 400], "forward": {"rev-vdW-DF2_zero_point_change_to_the_top_eV": -0.16, "rev-vdW-DF2_prefactor_over_the_top_at_300_°C_per_s": "7.8e+12", "log10_rate_constant_per_s": {"rev-vdW-DF2": [7.4, 8.5, 9.2], "r²SCAN+rVV10": [7.4, 8.4, 9.2], "optB88-vdW": [6.2, 7.4, 8.3], "RPBE": [4.1, 5.7, 6.9], "range": [3.3, 2.8, 2.3], "range_without_RPBE": [1.2, 1.1, 0.9]}}, "backward": {"rev-vdW-DF2_zero_point_change_to_the_top_eV": 0.15, "rev-vdW-DF2_prefactor_over_the_top_at_300_°C_per_s": "9.5e+13", "log10_rate_constant_per_s": {"rev-vdW-DF2": [-5.0, -1.6, 0.7], "r²SCAN+rVV10": [-3.9, -0.7, 1.5], "optB88-vdW": [-3.3, -0.2, 1.9], "RPBE": [9.9, 10.6, 11.2], "range": [14.9, 12.2, 10.5], "range_without_RPBE": [1.7, 1.4, 1.2]}}, "from_the_gas": {"about": "Of an ideal gas that is trapped at every collision, and then either leaves or takes this step, on 15 sites a nm².", "collisions_per_site_and_s_at_10_Pa": [5200.0, 4700.0, 4300.0], "log10_chance_per_collision": {"rev-vdW-DF2": [0.0, 0.0, 0.0], "r²SCAN+rVV10": [0.0, 0.0, 0.0], "optB88-vdW": [0.0, 0.0, 0.0], "RPBE": [-18.8, -16.5, -14.9], "range": [18.8, 16.5, 14.9], "range_without_RPBE": [0.0, 0.0, 0.0]}}}, "in_rev-vdW-DF2": {"apart": {"Co(EtCp)2*": "C to 1 Co (×2); C to 3 Co; H to 1 Co", "Co(cyclo[C(CHCH3)CHCHCHCH])(EtCp)*": "Co to 4 Co; C to 1 Co (×10)", "H*": "H to 3 Co"}, "along_the_path": {"before": {"eV_against_the_top_on_the_structures_mesh": -0.65, "parting_C6–H7_Å": 1.11, "bonded": "C to 1 Co (×2); C to 3 Co"}, "top": {"eV_against_the_top_on_the_structures_mesh": 0.0, "parting_C6–H7_Å": 1.48, "bonded": "C to 1 Co (×4); H to 1 Co"}, "after": {"eV_against_the_top_on_the_structures_mesh": -0.42, "parting_C6–H7_Å": 2.31, "bonded": "C to 1 Co (×5); H to 3 Co"}}, "at_the_top": {"bonds_to_the_slab_Å": {"C6–Co(s)": [2.23], "H7–Co(s)": [1.6], "C9–Co(s)": [2.32], "C10–Co(s)": [2.26], "C16–Co(s)": [2.2]}, "own_bonds_Å": {"C2–C6": 1.52, "Co1–C9": 2.24, "C6–C9": 1.45, "Co1–C10": 2.07, "C9–C10": 1.47, "Co1–C12": 2.03, "C10–C12": 1.46, "Co1–C14": 2.03, "C12–C14": 1.47, "Co1–C16": 2.06, "C9–C16": 1.47, "C14–C16": 1.47, "C18–C22": 1.53, "Co1–C25": 2.08, "C22–C25": 1.5, "Co1–C26": 2.07, "C25–C26": 1.43, "Co1–C28": 2.05, "C26–C28": 1.43, "Co1–C30": 2.07, "C28–C30": 1.43, "Co1–C32": 2.06, "C25–C32": 1.44, "C30–C32": 1.43}, "bader_charge_e": -0.14, "bader_charges_e": {"Co1": 0.68, "C2": 0.03, "C6": -0.06, "C9": -0.1, "C10": -0.2, "C12": -0.19, "C14": -0.2, "C16": -0.2, "C18": 0.03, "C22": 0.07, "C25": -0.08, "C26": -0.11, "C28": -0.11, "C30": -0.11, "C32": -0.12}, "work_function_eV": {"clean": 5.22, "with_it": 3.54}, "d_band_centre_of_the_bonded_atoms_when_clean_eV": -1.39, "moment_of_the_cell_μB": {"clean": 165.6, "with_it": 163.85}, "largest_move_of_a_slab_atom_Å": 0.18, "wavenumbers_cm-1": "808i 35 38 51 61 74 77 88 100 140 184 191 209 212 218 222 244 267 304 306 346 378 387 414 419 430 447 475 563 572 606 623 625 747 754 760 767 782 795 811 814 837 849 862 874 886 943 957 967 968 1004 1012 1014 1034 1036 1038 1043 1057 1082 1156 1188 1195 1218 1244 1249 1272 1290 1297 1330 1340 1354 1357 1370 1387 1397 1427 1427 1434 1444 1453 1459 1596 2907 2915 2948 2952 2972 2989 3001 3011 3019 3084 3102 3121 3124 3125 3130 3138 3147", "structure_Å": "Co1 0.00 0.00 3.88; C2 -3.60 -0.85 3.12; H3 -3.32 -0.69 4.18; H4 -4.52 -1.46 3.09; H5 -3.84 0.12 2.67; C6 -2.47 -1.55 2.39; H7 -3.24 -2.04 1.23; H8 -2.27 -2.56 2.77; C9 -1.24 -0.80 2.20; C10 0.12 -1.35 2.31; H11 0.35 -2.39 2.55; C12 1.09 -0.27 2.19; H13 2.16 -0.37 2.35; C14 0.34 0.99 2.13; H15 0.76 1.98 2.29; C16 -1.08 0.66 2.25; H17 -1.87 1.37 2.47; C18 -0.66 3.64 4.55; H19 -1.62 3.51 5.08; H20 -0.81 3.31 3.51; H21 -0.45 4.72 4.51; C22 0.48 2.89 5.23; H23 0.64 3.31 6.24; H24 1.42 3.06 4.68; C25 0.27 1.41 5.38; C26 1.31 0.42 5.42; H27 2.37 0.61 5.29; C28 0.71 -0.87 5.60; H29 1.23 -1.82 5.63; C30 -0.71 -0.69 5.69; H31 -1.45 -1.47 5.82; C32 -0.97 0.71 5.55; H33 -1.96 1.17 5.54; Co(s) -2.22 -1.40 0.18; Co(s) 0.32 -1.43 0.06; Co(s) -0.97 0.81 0.06"}}, "notes": ["Co(EtCp)2* is taken as it lands from the gas, with no full bond from its Co to the slab. A form with one may be much lower, and may be the one in which it lands on another face.", "Whatever has over nine atoms other than H is in a wider cell than the rest. Each energy is taken against its own cell's clean slab.", "In RPBE the reactant lies above the free molecule at this structure, so that method's rates here mean little."], "doubts": ["Some of these results are doubtful; see the notes after them."], "notes_on_the_results": {"doubts": ["Co(cyclo[C(CHCH3)CHCHCHCH])(EtCp)* changes the cell's moment by -2.6 μB in rev-vdW-DF2, but by +1.8 in r²SCAN+rVV10, so their magnetic states may differ.", "Co(cyclo[C(CHCH3)CHCHCHCH])(EtCp)* has a ring that lies on the slab, and holds its Co by only one carbon, so it's well on the way to splitting."]}, "run_times": ["a search for a fragment's poses with the learned potential PET-MAD (133 atoms): 1,648 s on 16 vCPUs (AMD EPYC).", "a search for a step's saddles with the learned potential PET-MAD (133 atoms): 1,487 s on 16 vCPUs (AMD EPYC).", "rev-vdW-DF2 search for a saddle and its ends in our DFT code, with the learned potential PET-MAD choosing the steps, 2 runs (133 atoms): 3,256 to 4,584 s each on 16 vCPUs (AMD EPYC, Intel Xeon).", "rev-vdW-DF2 relaxation of a slab in our DFT code (100 atoms): 225 s on 16 vCPUs (AMD EPYC).", "rev-vdW-DF2 single point on a slab in our DFT code, with a search for lower electronic states, 3 runs (100 to 133 atoms): 454 to 685 s each on 16 vCPUs (Intel Xeon).", "r²SCAN+rVV10 single point on a slab in our DFT code, with a search for lower electronic states, 2 runs (100 to 133 atoms): 625 to 836 s each on 16 vCPUs (AMD EPYC, Intel Xeon).", "optB88-vdW single point on a slab in our DFT code, with a search for lower electronic states, 2 runs (100 to 133 atoms): 289 to 476 s each on 16 vCPUs (AMD EPYC).", "RPBE single point on a slab in our DFT code, with a search for lower electronic states, 2 runs (100 to 133 atoms): 297 to 679 s each on 16 vCPUs (AMD EPYC, Intel Xeon).", "searches for saddles and their ends with a learned potential, and not DFT (133 atoms): 20 s on one shared H100.", "rev-vdW-DF2 force constants of an adsorbate by finite differences in our DFT code, 6 runs (133 atoms): 1,840 to 6,276 s each on 16 vCPUs (AMD EPYC, Intel Xeon)."]}